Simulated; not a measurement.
{"formula": "CaB2O2(OH)4", "space_group": "C2/c", "property": "band gap", "method": {"name": "HSE06, without phonons or spin–orbit coupling, but for the values that name the coupling", "program": "dft"}, "notes": ["HSE06's band edges were sought on its k-mesh, at points where the ground state's bands lie at or near their edges, and where its own levels pointed to a narrower gap. So a place that symmetry doesn't fix is usually taken from those bands, and is only rough.", "Coordinates of k are in the reciprocal axes of the conventional cell."], "values": {"band_gap_eV": 7.59, "gap_type": "indirect", "valence_top_at": "near k = (0.11, 0, −0.44)", "conduction_bottom_at": "Γ", "least_direct_gap_eV": 7.76, "least_direct_gap_at": "Γ", "band_gap_with_spin_orbit_eV": 7.59}, "structure": {"cell": {"a": 10.02, "b": 9.524, "c": 4.42, "beta": 90.97}, "sites": [["Ca", "4e", 0, 0.2101, 0.25], ["H", "8f", 0.1149, 0.4759, 0.369], ["H", "8f", 0.2025, 0.2801, 0.7262], ["B", "8f", 0.2082, 0.0689, 0.8113], ["O", "8f", 0.1429, 0.2007, 0.7061], ["O", "8f", 0.142, 0.4166, 0.1997], ["O", "8f", 0.1669, 0.049, 0.1238]], "relaxed_in": "r²SCAN", "starting_structure": "a measured one from the Crystallography Open Database"}, "ground_state": {"method": "r²SCAN", "program": "dft", "energy_above_hull_meV_per_atom": 0, "band_gap_eV": 6.37, "magnetic_order": "none"}, "notes_on_the_results": {"notes": ["Spin–orbit coupling doesn't change the gap in r²SCAN on this structure, and so is taken not to change HSE06's."], "on_the_method": {"known_error": "In our tests on 19 crystals other than halides to which it gave over 6 eV, HSE06 missed the measured gap, mostly an edge of absorption, by 0.65 eV on average, and was usually too narrow."}}, "run_times": {"this_property": ["HSE06 single point with band energies (26 atoms, 36 k-points, bands at 6 k-points): 15 s on 16 vCPUs (AMD EPYC).", "r²SCAN+SOC single point with band energies (26 atoms, 40 k-points, with a search for the band edges over many further k-points): 12 s on 16 vCPUs (AMD EPYC).", "Together these used 7.2 vCPU-minutes.", "Of these, the runs added for a study of the band edges with spin–orbit coupling (methods run: r²SCAN+SOC) used 3.2 vCPU-minutes.", "A calculation may also rest on runs that weren't added for it."]}}